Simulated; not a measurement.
{"formula": "C5H5ClN4", "space_group": "Cmce", "property": "relaxed structure and formation energy", "method": {"name": "r²SCAN+rVV10", "program": "dft", "known_error": "On molecular and organic crystals with hydrogen in our tests, none with a Hubbard U, it put 14 formation energies 0.1 eV per atom below their measured enthalpies, and made volumes 5% too small, on average. Its competing phases and elements may have used any of our builds. Put on one zero, their energies agreed within 0.13 meV per atom in nine of ten, but about one magnetic run in fifty ended in another state."}, "notes": ["The hull is built from a list of measured and predicted phases of these elements, in the same method. Most of those were relaxed by a learned potential and then loosely by DFT, which in a few left the potential's cell as it was.", "The formation energy leaves out zero-point energy, which matters with so much hydrogen, and in our tests those of compounds rich in N–H bonds lay 0.06 to 0.19 eV per atom below their measured enthalpies.", "The cohesive energy is relative to free atoms, and not to free molecules.", "An organic compound can lie far above the hull and still keep, since its bonds change only over high barriers.", "The groups are judged by their atoms' distances, and leave out bonds to metals.", "A label such as C1 counts that element's sites, in the structure's order.", "The formation energy is relative to graphite, H₂ molecules, N₂ molecules and Cl₂ molecules.", "Our list of phases has no other structure of this formula, so none was compared.", "In a crystal of molecules, the gap in r²SCAN+rVV10 was typically 35 to 45% narrower than by G₀W₀ in our tests."], "values": {"formation_energy_eV_per_atom": -0.064, "energy_above_hull_meV_per_atom": 263, "cohesive_energy_eV_per_atom": 4.78, "band_gap_eV": 2.97, "gap_is_direct": false, "least_direct_gap_eV": 3.03, "density_g_per_cm3": 1.58, "volume_Å3_per_atom": 10.95, "magnetic_order": "none", "covalent_groups_of_non_metals_per_formula_unit": {"C5H5N4": 1}, "dimensions_of_bonding": 0, "is_polar": false, "nearest_neighbours_Å": {"H–N": 1.06, "C–H": 1.08, "C–N": 1.31, "H–Cl": 1.96}, "neighbours": {"C1 and C3": "1 H at 1.08 to 1.09 Å, 1 N at 1.33 to 1.35 Å and 1 C at 1.37 to 1.41 Å (N–C–C 116 to 124°)", "C2": "1 H at 1.08 Å and 2 C at 1.37 and 1.41 Å (C–C–C 119°)", "C4": "1 H at 1.08 Å and 2 N at 1.31 and 1.35 Å (N–C–N 113°)", "C5": "3 N (1 at 1.32, 1 at 1.35 and 1 at 1.37 Å)", "H1": "1 N at 1.06 Å, facing 1 Cl at 1.96 Å (N–H···Cl 167°)", "H2, H3, H4 and H5": "1 C at 1.08 to 1.09 Å", "N1": "2 C at 1.35 and 1.37 Å and 1 N at 1.36 Å", "N2": "1 C at 1.31 Å and 1 N at 1.36 Å (C–N–N 103°)", "N3": "1 H at 1.06 Å and 2 C at 1.35 Å (C–N–C 107°)", "N4": "2 C at 1.32 and 1.33 Å (115° apart)", "Cl": "1 H at 1.96 Å"}, "lowest_mixture_of_other_formulas": [{"formula": "NH4Cl", "space_group": "P-43m", "share_of_atoms": 0.4, "formation_energy_eV_per_atom": -0.706, "structure_is_from": "the Materials Project"}, {"formula": "C", "share_of_atoms": 0.3}, {"formula": "C3H6N6", "space_group": "P2_1/c", "share_of_atoms": 0.167, "formation_energy_eV_per_atom": -0.23}, {"formula": "N2", "space_group": "P4_2/mnm", "share_of_atoms": 0.133, "formation_energy_eV_per_atom": -0.047, "structure_is_from": "the Materials Project"}], "energy_above_that_mixture_meV_per_atom": 263}, "measured": ["Measured at 298 K: a = 6.481 Å, b = 9.831 Å and c = 21.623 Å (Maldonado et al., Acta Crystallographica E, 2007; COD 2212625). The relaxed volume is 4.6% smaller. In the measured cell, the relaxed fractional coordinates put every atom but H within 0.08 Å of its measured place, and every H within 0.25 Å. A measured place of H is often rough, above all where it was found with X-rays, which hardly see H and put it too near the atom that it is bonded to.", "Measured: volume 11.48 Å³/atom (298 K, diffraction)."], "structure": {"cell": {"a": 6.29, "b": 9.784, "c": 21.352}, "sites": [["C", "8f", 0, 0.0136, 0.1167], ["C", "8f", 0, 0.0293, 0.1805], ["C", "8f", 0, 0.0873, 0.7811], ["C", "8f", 0, 0.2093, 0.4613], ["C", "8f", 0, 0.2243, 0.8644], ["H", "8f", 0, 0.0601, 0.3881], ["H", "8f", 0, 0.0776, 0.7304], ["H", "8f", 0, 0.0951, 0.0824], ["H", "8f", 0, 0.1309, 0.2006], ["H", "8f", 0, 0.1442, 0.5023], ["N", "8f", 0, 0.1157, 0.9049], ["N", "8f", 0, 0.157, 0.9657], ["N", "8f", 0, 0.164, 0.4014], ["N", "8f", 0, 0.2148, 0.803], ["Cl", "8f", 0, 0.1401, 0.6165]], "relaxed_in": "r²SCAN+rVV10", "before_relaxation": {"source": "a measured one from the Crystallography Open Database", "space_group": "Cmce", "cell": {"a": 6.481, "b": 9.831, "c": 21.623}, "sites": [["C", "8f", 0, 0.0108, 0.119], ["C", "8f", 0, 0.0236, 0.1815], ["C", "8f", 0, 0.0946, 0.7822], ["C", "8f", 0, 0.2135, 0.4614], ["C", "8f", 0, 0.2263, 0.8657], ["H", "8f", 0, 0.0811, 0.3914], ["H", "8f", 0, 0.0841, 0.7395], ["H", "8f", 0, 0.0862, 0.0931], ["H", "8f", 0, 0.1092, 0.1998], ["H", "8f", 0, 0.1575, 0.4961], ["N", "8f", 0, 0.1166, 0.9034], ["N", "8f", 0, 0.1552, 0.9648], ["N", "8f", 0, 0.165, 0.4026], ["N", "8f", 0, 0.2204, 0.8043], ["Cl", "8f", 0, 0.1383, 0.6164]]}}, "notes_on_the_results": {"notes": ["DFT reaches this structure both by itself and after a learned potential has taken the relaxation's first steps. No distortion of lower symmetry was looked for, except any that an order of spins or orbitals brings, so the crystal may be unstable against one.", "The strongest bonds, judged by their lengths, form separate C₅H₅N₄ groups and single Cl atoms, and the shortest contact between those is H–Cl at 1.96 Å. Between atoms other than H it is N–Cl at 3.00 Å.", "The relaxed crystal is itself among the listed phases, and the Materials Project or the COD lists a sample in its space group.", "No moments survive from a start with parallel spins.", "The band gap is indirect, from the zone-boundary point k = (0, 1, 0) to Γ. The least direct gap lies at Γ. Here k is in the reciprocal axes of the conventional cell."]}, "run_times": {"relaxation_and_ground_state": ["The learned potential PET-MAD, first guess at the structure, which DFT may not use (60 atoms): 26 s on 4 vCPUs (AMD EPYC).", "r²SCAN+rVV10 single point, 2 runs (60 atoms, 16 k-points, spin-polarised): 20 to 24 s each on 16 vCPUs (Intel Xeon).", "r²SCAN+rVV10 relaxation, 4 runs (60 atoms): from 8 s (12 k-points, 6 steps) to 35 s (60 k-points, 2 steps) on 16 vCPUs, summing to 72 s.", "r²SCAN+rVV10 single point with band energies, 2 runs (60 atoms, 16 k-points): 8 s (bands at 13 k-points) and 20 s (bands at 47 k-points) on 16 vCPUs.", "Together these used 40 vCPU-minutes."]}}